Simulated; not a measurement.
{"formula": "C6H4N6", "space_group": "P2_1/c", "property": "band gap", "method": {"name": "HSE06, without phonons or spin–orbit coupling, but for the values that name the coupling", "program": "dft", "known_error": ""}, "values": {"band_gap_eV": 3.93, "gap_type": "direct", "valence_top_at": "Γ", "conduction_bottom_at": "Γ", "least_direct_gap_eV": 3.93, "band_gap_with_spin_orbit_eV": 3.93}, "structure": {"cell": {"a": 6.686, "b": 19.95, "c": 5.15, "beta": 97.53}, "sites": [["C", "4e", 0.0117, 0.1789, 0.2459], ["C", "4e", 0.0179, 0.5886, 0.8501], ["C", "4e", 0.1507, 0.0868, 0.5172], ["C", "4e", 0.156, 0.68, 0.1212], ["C", "4e", 0.1653, 0.1325, 0.3131], ["C", "4e", 0.1709, 0.6347, 0.9189], ["H", "4e", 0.0242, 0.2141, 0.0886], ["H", "4e", 0.0298, 0.5535, 0.692], ["H", "4e", 0.2746, 0.7164, 0.1754], ["H", "4e", 0.3023, 0.6345, 0.8164], ["N", "4e", 0.3009, 0.0022, 0.7566], ["N", "4e", 0.3067, 0.5371, 0.4158], ["N", "4e", 0.3137, 0.0423, 0.5788], ["N", "4e", 0.3393, 0.1278, 0.1871], ["N", "4e", 0.3647, 0.169, 0.018], ["N", "4e", 0.4092, 0.2031, 0.859]], "relaxed_in": "r²SCAN+rVV10", "starting_structure": "a measured one from the Crystallography Open Database"}, "ground_state": {"method": "r²SCAN+rVV10", "program": "dft", "energy_above_hull_meV_per_atom": 444, "band_gap_eV": 3.08, "magnetic_order": "none"}, "notes_on_the_results": {"notes": ["Spin–orbit coupling doesn't change the gap in r²SCAN on this structure, and so is taken not to change HSE06's."]}, "run_times": {"this_property": ["HSE06 single point with band energies (64 atoms, 12 k-points, bands at 7 k-points): 46 s on 32 vCPUs (Intel Xeon).", "r²SCAN single point, 2 runs (64 atoms): 14 s (16 k-points) and 30 s (56 k-points) on 16 vCPUs (Intel Xeon).", "r²SCAN single point with band energies, 2 runs (64 atoms, 16 k-points): 18 s (bands at 5 k-points) and 24 s (bands at 51 k-points) on 16 vCPUs.", "r²SCAN+SOC single point with band energies (64 atoms, 16 k-points, with a search for the band edges over many further k-points): 37 s on 16 vCPUs (Intel Xeon).", "Together these used 57 vCPU-minutes.", "Of these, the runs added for a study of the band edges with spin–orbit coupling (methods run: r²SCAN, r²SCAN+SOC) used 33 vCPU-minutes.", "A calculation may also rest on runs that weren't added for it."]}}